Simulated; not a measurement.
{"molecule": "MoHCl", "what": "How chlorohydridomolybdenum ionises, takes up an electron and breaks into ions, in the gas", "formula": "HClMo", "about": "Each species is calculated as one molecule in vacuum, in its lowest form found. Molecules are chosen to fill series, and some have never been made.", "series": ["The ions of MHCl, in the gas", "The ions of MoClX, in the gas", "The ions of MoHX, in the gas", "The ions of MoOₙHCl, in the gas", "The ions of MoHₙCl, in the gas", "The ions of MoH₂₋ₙClₙ, in the gas", "The ions of MoHClₙ, in the gas", "Ions by the loss of H from MHCl, in the gas", "Ions by the loss of X from MoClX, in the gas", "Ions by the loss of H from MoHX, in the gas", "Ions by the loss of H from MoOₙHCl, in the gas", "Ions by the loss of H from MoHClₙ, in the gas", "Ions by the loss of Cl from MHCl, in the gas", "Ions by the loss of Cl from MoClX, in the gas", "Ions by the loss of X from MoHX, in the gas", "Ions by the loss of Cl from MoOₙHCl, in the gas", "Ions by the loss of Cl from MoHₙCl, in the gas", "Ions by the loss of Cl from MoHClₙ, in the gas"], "method": {"program": "PySCF 2.15.1, with density fitting. Our own code converges most of its orbitals, by direct minimisation, moves the atoms, and does some of its sums in a faster order.", "structures": "Relaxed in ωB97X-D3(BJ) and def2-TZVP (def2-SVP on C and H past 12 atoms), with core potentials beyond Kr, and with diffuse s and p functions for an anion. Differences of its forces gave the harmonic vibrations. Hirshfeld's charges and spins rest on spherical, spin-restricted Hartree–Fock atoms in their ground configurations, with fractional fillings.", "search": "A neutral's shapes, conformers and spins were searched with the learned potential OrbMol-v2, and then with DFT. Each ion was relaxed in its likely spins, first in def2-SVP, from the neutral's structure, from forms that the potential proposed and, with up to 8 atoms, from stretched and bent ones. It's the lowest form that any start reached, even if its bonds changed. Other isomers weren't searched for, and may lie lower.", "energies": "Differences of single points on those structures, with all electrons and scalar relativity (X2C), in x2c-TZVPPall with diffuse s, p and d functions (on H, x2c-TZVPall with a diffuse s). Each electronic state is the lowest found in ωB97X-D3(BJ), and the other methods start from it. Open shells are unrestricted, and so is a singlet where that was found to lower it. The main method is ωB97M-V, whose VV10 term is added after convergence, and B2GP-PLYP is a double hybrid. Each species has the spin that is lowest in ωB97M-V, unless all three other functionals put another lower. PBE0, and r²SCAN more so, tend to spread a hole or an extra electron too widely, which makes such ions too stable. An anion counts only if it holds its electron, in ωB97M-V and at its own structure, since the energy of one that doesn't depends on the basis.", "CCSD(T)": "On BHandHLYP's determinant of the same state, in x2c-QZVPPall with diffuse s to f functions (on H, x2c-TZVPPall with diffuse s and p). The empty orbitals are cut to the natural ones with fillings over about 10⁻⁴, and MP2 adds the rest. The valence is correlated, with the outer core of groups 1 to 12 and the filled d shell of groups 13 and 14. It isn't extrapolated to a complete basis.", "shared_terms": "Every method's value includes the same spin–orbit shift, from two-component X2C with Boettger's screening, in a split-valence basis, with 30% exact and 70% non-collinear Slater exchange, whose spin part is scaled where a transition metal's spin would otherwise change. In tests that scaling itself lowered a state by up to 0.14 eV (2% of an ionisation energy), and which states had it isn't recorded. The shift can also miss much of a degenerate level's lowering, which matters most in small radicals of heavy metals. Adiabatic values and thresholds are for 0 K, with the same unscaled zero-point energies. Vertical ones have none. An affinity is positive where the anion lies below the neutral.", "neutrals_whose_search_was_refined_in_PBE0-D3(BJ)_in_dft": ["MoCl"]}, "checks_against_measurements": ["On 24 measured vertical ionisation energies of transition metals' compounds (d⁰ and d¹⁰ halides and oxides, metallocenes and two carbonyls), ωB97M-V is off by a mean of 0.22 eV (2.3%), which passes the limit of 5% that was set beforehand, as do its trends. It had no case like this one, so this counts as unchecked.", "On 23 measured adiabatic ionisation energies of transition metals' compounds (small oxides, carbonyls, Cp compounds and three monofluorides), ωB97M-V is off by a mean of 0.22 eV (2.9%), which passes the limit of 5% that was set beforehand, as do its trends. It had no case like this one, so this counts as unchecked.", "On 36 measured adiabatic electron affinities of transition metals' compounds (mostly oxides and carbonyls, with only two halides), ωB97M-V is off by a mean of 0.20 eV (9.8%), which passes the limit of 12% that was set beforehand, as do its trends. It had no case like this one, so this counts as unchecked.", "On 14 measured vertical detachment energies (two thirds of them of metal halides' closed-shell anions), ωB97M-V is off by a mean of 0.13 eV (2.7%), but that is too few to judge. It gave no value for 1 more. Its mean signed error is -2.0%, and its largest is 0.22 eV. Its differences between related molecules are 17% off, and 5 of the 5 that are clearly not zero have the right sign. The other methods' mean errors are PBE0-D3(BJ) 11.1% on 14, r²SCAN-D4 15.0% on 14, B2GP-PLYP-D3(BJ) 5.4% on 14, CCSD(T) 1.2% on 14.", "On 16 measured thresholds of dissociative ionisation (of halomethanes, three hydrides and three carbonyls), ωB97M-V is off by a mean of 0.25 eV (2.1%), which passes the limit of 3% that was set beforehand, as do its trends. It had no case like this one, so this counts as unchecked.", "Vertical affinities and the other thresholds have no check of their own."], "check_of_the_search": "120 of these molecules, of up to 25 atoms, were drawn at random and calculated again from other starts, with twice the search. Of 63 main-group ones, 59 kept their ionisation energies and adiabatic affinity within 0.05 eV (about 0.5% of an ionisation energy), and in 1 a value changed by over 0.2 eV or only one search found the ion. Of 57 with a transition metal, 54 kept their ionisation energies and adiabatic affinity within 0.05 eV (about 0.5% of an ionisation energy), and in none a value changed by over 0.2 eV or only one search found the ion.", "check_in_a_second_code": "Psi4 1.11 repeated ωB97M-V's single points for 56 small molecules drawn at random, from its own first guess and with no search for the electronic state. Of 99 adiabatic ionisation energies and affinities, 88 agree within 0.02 eV (about 0.2% of an ionisation energy, or 1% of an affinity), and 9 differ by over 0.1 eV. In 8 of those Psi4's total energies are the higher, as they would be if it stopped in a higher state. The median difference is 0.3 meV. ", "doubts": ["Some of these results are doubtful; see the notes after them."], "ionisation": {"vertical_ionisation_energy": {"eV": {"ωB97M-V": 8.57, "PBE0-D3(BJ)": 8.66, "r²SCAN-D4": 8.73, "B2GP-PLYP-D3(BJ)": 8.61, "CCSD(T)": 8.67}, "agreement": "They agree on its sign, and span 0.16 eV (2% of ωB97M-V's).", "of_which_eV": {"spin–orbit": -0.03}}, "adiabatic_ionisation_energy": {"the_ion_is": "rearranged", "eV": {"ωB97M-V": 8.05, "PBE0-D3(BJ)": 8.11, "r²SCAN-D4": 8.33, "B2GP-PLYP-D3(BJ)": 8.09, "CCSD(T)": 8.09}, "agreement": "They agree on its sign, and span 0.28 eV (3% of ωB97M-V's).", "of_which_eV": {"zero-point": 0.06, "spin–orbit": 0.0}}, "the_ion's_relaxation_from_the_neutral's_structure_in_ωB97M-V_eV": -0.62, "the_orbital_that_is_emptied_in_ωB97M-V": {"percent_on": {"Mo 4d": 59, "Mo 5s": 28, "Cl 3p": 9}, "rms_radius_Å": 1.5, "without_that_electron_it_is_a": "quartet"}, "notes": ["MoHCl⁺ has 1 stretched or broken Mo–H bond (3.12 Å) and 1 new Cl–H contact at a bonding distance (1.29 Å).", "A spectrum is unlikely to show the adiabatic value, since that form is so unlike the neutral, and a barrier may lie between them.", "In the search's def2-SVP, the lowest form with the neutral's bonds is a quartet 0.4 eV higher, which may not be a minimum."]}, "attachment": {"vertical_electron_affinity": {"eV": {"ωB97M-V": 1.04, "PBE0-D3(BJ)": 1.08, "r²SCAN-D4": 1.11, "B2GP-PLYP-D3(BJ)": 1.01, "CCSD(T)": 1.13}, "agreement": "They agree on its sign, and span 0.12 eV (12% of ωB97M-V's).", "of_which_eV": {"spin–orbit": 0.0}}, "adiabatic_electron_affinity": {"eV": {"ωB97M-V": 1.75, "PBE0-D3(BJ)": 1.77, "r²SCAN-D4": 1.75, "B2GP-PLYP-D3(BJ)": 1.74, "CCSD(T)": 1.86}, "agreement": "They agree on its sign, and span 0.12 eV (7% of ωB97M-V's).", "of_which_eV": {"zero-point": 0.03, "spin–orbit": 0.0}}, "anion's_vertical_detachment_energy": {"eV": {"ωB97M-V": 2.41, "PBE0-D3(BJ)": 2.6, "r²SCAN-D4": 2.71, "B2GP-PLYP-D3(BJ)": 2.5, "CCSD(T)": 2.62}, "agreement": "They agree on its sign, and span 0.30 eV (12% of ωB97M-V's).", "of_which_eV": {"spin–orbit": -0.05}}, "the_ion's_relaxation_from_the_neutral's_structure_in_ωB97M-V_eV": -0.69, "the_extra_electron's_orbital_in_the_relaxed_anion_in_ωB97M-V": {"percent_on": {"Mo 5s": 51, "Mo 4d": 46}, "rms_radius_Å": 1.8, "without_that_electron_it_is_a": "quintet"}}, "breaking": {"a_threshold_is": "The least energy that an electron has to bring, for two parts at rest in their lowest forms. An ion can appear later than that, since no barrier or rate of breaking is calculated, and attachment happens only at the molecule's resonances, which aren't calculated either. A negative threshold means that the step gives out energy. To break a bond into neutrals or an ion pair, an electron usually has to excite the molecule first, which can take several eV more than the energy given. Only the breaks that are listed were calculated, and another, such as one within a ligand or the loss of H2 or HX, may need less.", "breaks": [{"parts": [{"species": "MoCl", "name": "molybdenum monochloride", "spins": {"MoCl": "sextet", "MoCl⁺": "quintet", "MoCl⁻": "septet"}, "in_ωB97M-V_eV": {"adiabatic ionisation energy": 7.99, "adiabatic electron affinity": 1.12}}, {"species": "H", "name": "hydrogen atom", "spins": {"H": "doublet", "H⁺": "singlet", "H⁻": "singlet"}, "in_ωB97M-V_eV": {"adiabatic ionisation energy": 13.45, "adiabatic electron affinity": 0.76}}], "thresholds": [{"bond dissociation energy at 0 K": "MoHCl → MoCl + H", "eV": {"ωB97M-V": 2.47, "PBE0-D3(BJ)": 2.36, "r²SCAN-D4": 2.44, "B2GP-PLYP-D3(BJ)": 2.4, "CCSD(T)": 2.45}, "agreement": "They agree on its sign, and span 0.11 eV (4% of ωB97M-V's).", "of_which_eV": {"zero-point": -0.14, "spin–orbit": 0.0}}, {"dissociative ionisation": "e⁻ + MoHCl → MoCl⁺ + H + 2 e⁻", "eV": {"ωB97M-V": 10.47, "PBE0-D3(BJ)": 10.5, "r²SCAN-D4": 10.75, "B2GP-PLYP-D3(BJ)": 10.43, "CCSD(T)": 10.59}, "agreement": "They agree on its sign, and span 0.32 eV (3% of ωB97M-V's).", "of_which_eV": {"zero-point": -0.14, "spin–orbit": -0.05}, "dissociation_energy_of_MoHCl⁺_into_these_in_ωB97M-V_eV": 2.41}, {"dissociative ionisation": "e⁻ + MoHCl → MoCl + H⁺ + 2 e⁻", "eV": {"ωB97M-V": 15.93, "PBE0-D3(BJ)": 16.0, "r²SCAN-D4": 16.05, "B2GP-PLYP-D3(BJ)": 15.98, "CCSD(T)": 16.05}, "agreement": "They agree on its sign, and span 0.12 eV (1% of ωB97M-V's).", "of_which_eV": {"zero-point": -0.14, "spin–orbit": 0.0}, "dissociation_energy_of_MoHCl⁺_into_these_in_ωB97M-V_eV": 7.87}, {"dissociative attachment": "e⁻ + MoHCl → MoCl⁻ + H", "eV": {"ωB97M-V": 1.35, "PBE0-D3(BJ)": 1.22, "r²SCAN-D4": 1.26, "B2GP-PLYP-D3(BJ)": 1.32, "CCSD(T)": 1.22}, "agreement": "They agree on its sign, and span 0.13 eV (10% of ωB97M-V's).", "of_which_eV": {"zero-point": -0.15, "spin–orbit": 0.0}, "dissociation_energy_of_MoHCl⁻_into_these_in_ωB97M-V_eV": 3.1}, {"dissociative attachment": "e⁻ + MoHCl → MoCl + H⁻", "eV": {"ωB97M-V": 1.71, "PBE0-D3(BJ)": 1.78, "r²SCAN-D4": 1.76, "B2GP-PLYP-D3(BJ)": 1.89, "CCSD(T)": 1.73}, "agreement": "They agree on its sign, and span 0.18 eV (11% of ωB97M-V's).", "of_which_eV": {"zero-point": -0.14, "spin–orbit": 0.0}, "dissociation_energy_of_MoHCl⁻_into_these_in_ωB97M-V_eV": 3.46}, {"ion pair": "e⁻ + MoHCl → MoCl⁺ + H⁻ + e⁻", "eV": {"ωB97M-V": 9.7, "PBE0-D3(BJ)": 9.92, "r²SCAN-D4": 10.07, "B2GP-PLYP-D3(BJ)": 9.92, "CCSD(T)": 9.87}, "agreement": "They agree on its sign, and span 0.37 eV (4% of ωB97M-V's).", "of_which_eV": {"zero-point": -0.14, "spin–orbit": -0.05}}]}, {"parts": [{"species": "MoH", "name": "molybdenum monohydride", "spins": {"MoH": "sextet", "MoH⁺": "quintet", "MoH⁻": "quintet"}, "in_ωB97M-V_eV": {"adiabatic ionisation energy": 7.48, "adiabatic electron affinity": 0.53}}, {"species": "Cl", "name": "chlorine atom", "spins": {"Cl": "doublet", "Cl⁺": "triplet", "Cl⁻": "singlet"}, "in_ωB97M-V_eV": {"adiabatic ionisation energy": 12.99, "adiabatic electron affinity": 3.59}}], "thresholds": [{"bond dissociation energy at 0 K": "MoHCl → MoH + Cl", "eV": {"ωB97M-V": 3.96, "PBE0-D3(BJ)": 3.85, "r²SCAN-D4": 3.91, "B2GP-PLYP-D3(BJ)": 3.92, "CCSD(T)": 3.85}, "agreement": "They agree on its sign, and span 0.11 eV (3% of ωB97M-V's).", "of_which_eV": {"zero-point": -0.06, "spin–orbit": -0.04}}, {"dissociative ionisation": "e⁻ + MoHCl → MoH⁺ + Cl + 2 e⁻", "eV": {"ωB97M-V": 11.44, "PBE0-D3(BJ)": 11.56, "r²SCAN-D4": 11.82, "B2GP-PLYP-D3(BJ)": 11.48, "CCSD(T)": 11.5}, "agreement": "They agree on its sign, and span 0.38 eV (3% of ωB97M-V's).", "of_which_eV": {"zero-point": -0.04, "spin–orbit": -0.04}, "dissociation_energy_of_MoHCl⁺_into_these_in_ωB97M-V_eV": 3.39}, {"dissociative ionisation": "e⁻ + MoHCl → MoH + Cl⁺ + 2 e⁻", "eV": {"ωB97M-V": 16.94, "PBE0-D3(BJ)": 16.82, "r²SCAN-D4": 16.93, "B2GP-PLYP-D3(BJ)": 16.81, "CCSD(T)": 16.75}, "agreement": "They agree on its sign, and span 0.19 eV (1% of ωB97M-V's).", "of_which_eV": {"zero-point": -0.06, "spin–orbit": -0.01}, "dissociation_energy_of_MoHCl⁺_into_these_in_ωB97M-V_eV": 8.89}, {"dissociative attachment": "e⁻ + MoHCl → MoH⁻ + Cl", "eV": {"ωB97M-V": 3.43, "PBE0-D3(BJ)": 3.5, "r²SCAN-D4": 3.55, "B2GP-PLYP-D3(BJ)": 3.51, "CCSD(T)": 3.28}, "agreement": "They agree on its sign, and span 0.27 eV (8% of ωB97M-V's).", "of_which_eV": {"zero-point": -0.07, "spin–orbit": -0.04}, "dissociation_energy_of_MoHCl⁻_into_these_in_ωB97M-V_eV": 5.18}, {"dissociative attachment": "e⁻ + MoHCl → MoH + Cl⁻", "eV": {"ωB97M-V": 0.37, "PBE0-D3(BJ)": 0.33, "r²SCAN-D4": 0.34, "B2GP-PLYP-D3(BJ)": 0.41, "CCSD(T)": 0.33}, "agreement": "They agree on its sign, and span 0.08 eV (22% of ωB97M-V's).", "of_which_eV": {"zero-point": -0.06, "spin–orbit": 0.0}, "dissociation_energy_of_MoHCl⁻_into_these_in_ωB97M-V_eV": 2.12}, {"ion pair": "e⁻ + MoHCl → MoH⁺ + Cl⁻ + e⁻", "eV": {"ωB97M-V": 7.86, "PBE0-D3(BJ)": 8.04, "r²SCAN-D4": 8.25, "B2GP-PLYP-D3(BJ)": 7.97, "CCSD(T)": 7.98}, "agreement": "They agree on its sign, and span 0.39 eV (5% of ωB97M-V's).", "of_which_eV": {"zero-point": -0.04, "spin–orbit": 0.0}}]}], "notes": ["In ωB97M-V the lowest dissociative ionisation here is e⁻ + MoHCl → MoCl⁺ + H + 2 e⁻, at 10.47 eV. It's the lowest in the other methods too.", "In ωB97M-V the lowest dissociative attachment here is e⁻ + MoHCl → MoH + Cl⁻, at 0.37 eV. It's the lowest in the other methods too."]}, "structures": [{"species": "MoHCl", "spin": "quintet", "⟨S²⟩_in_ωB97M-V": 6.02, "spins_relaxed": ["singlet", "triplet", "quintet"], "starts_relaxed": {"by the learned potential": 26, "by DFT": 15}, "in_ωB97X-D3(BJ)": {"parts": [{"part": "Mo", "count": 1, "Hirshfeld_charge_e": 0.43, "Hirshfeld_spin": 3.85}, {"part": "H", "count": 1, "distances_Å": {"Mo–H": 1.708}, "Hirshfeld_charge_e": -0.16, "Hirshfeld_spin": 0.01}, {"part": "Cl", "count": 1, "distances_Å": {"Mo–Cl": 2.269}, "Hirshfeld_charge_e": -0.27, "Hirshfeld_spin": 0.14}], "angles_degrees": {"Cl–Mo–H": [114]}, "zero_point_energy_eV": 0.167, "harmonic_wavenumbers_cm⁻¹": "390 426 1874", "atoms_Å": "Mo 0.000 0.000 0.000; H -0.228 -1.683 0.184; Cl 1.835 0.821 1.052"}}, {"species": "MoHCl⁺", "spin": "sextet", "⟨S²⟩_in_ωB97M-V": 8.75, "spins_relaxed": ["doublet", "quartet", "sextet"], "electronic_energies_of_other_low_spins_over_this_one_eV": {"quartet": {"ωB97M-V": 0.52, "PBE0-D3(BJ)": 0.54, "r²SCAN-D4": 0.4, "B2GP-PLYP-D3(BJ)": 0.52}}, "starts_relaxed": {"by the learned potential": 60, "by DFT": 18}, "in_ωB97X-D3(BJ)": {"parts": [{"part": "Mo", "count": 1, "Hirshfeld_charge_e": 0.69, "Hirshfeld_spin": 4.89}, {"part": "H", "count": 1, "distances_Å": {"Mo–H": 3.122}, "Hirshfeld_charge_e": 0.19, "Hirshfeld_spin": 0.01}, {"part": "Cl", "count": 1, "distances_Å": {"Mo–Cl": 2.556}, "Hirshfeld_charge_e": 0.11, "Hirshfeld_spin": 0.1}], "angles_degrees": {"Cl–Mo–H": [24]}, "zero_point_energy_eV": 0.225, "harmonic_wavenumbers_cm⁻¹": "209 490 2929", "atoms_Å": "Mo 0.000 0.000 0.000; H 1.653 -2.648 0.013; Cl 1.022 -2.127 -0.982"}}, {"species": "MoHCl⁻", "spin": "sextet", "⟨S²⟩_in_ωB97M-V": 8.76, "spins_relaxed": ["doublet", "quartet", "sextet"], "starts_relaxed": {"by the learned potential": 60, "by DFT": 19}, "in_ωB97X-D3(BJ)": {"parts": [{"part": "Mo", "count": 1, "Hirshfeld_charge_e": -0.16, "Hirshfeld_spin": 4.82}, {"part": "H", "count": 1, "distances_Å": {"Mo–H": 1.841}, "Hirshfeld_charge_e": -0.3, "Hirshfeld_spin": 0.05}, {"part": "Cl", "count": 1, "distances_Å": {"Mo–Cl": 2.477}, "Hirshfeld_charge_e": -0.53, "Hirshfeld_spin": 0.13}], "angles_degrees": {"Cl–Mo–H": [180]}, "zero_point_energy_eV": 0.138, "harmonic_wavenumbers_cm⁻¹": "236 240 274 1474", "atoms_Å": "Mo 0.000 0.000 0.000; H -1.216 -1.251 -0.588; Cl 1.642 1.680 0.785"}}], "notes_on_the_results": {"doubts": ["The quintet of MoCl⁻ lies too close to its septet to be sure of its spin.", "The methods disagree on the spin of MoH⁻: the septet is lower in PBE0-D3(BJ) and r²SCAN-D4, by up to 0.05 eV. The relaxed MoH⁻ is taken as the quintet in every method.", "In the reference determinant of CCSD(T), MoH⁻ is a mixture of spins (⟨S²⟩ is 6.57, against 6.00 for a pure quintet), which makes CCSD(T) and B2GP-PLYP-D3(BJ) less sure."]}, "run_times": ["search over shapes, conformers and spins, with the learned potential OrbMol-v2, 2 runs (2 to 3 atoms): 11 to 13 s each on 4 vCPUs (AMD EPYC).", "ωB97X-D3(BJ) relaxations of a neutral species, with its vibrations, and its single points in four functionals and with spin–orbit coupling, and its ions at that structure, its Hartree–Fock orbitals and its dipole in small fields, in PySCF, 5 runs (1 to 3 atoms): 6 to 298 s each on 4 vCPUs (AMD EPYC, Intel Xeon).", "CCSD(T) in a quadruple-zeta basis, in PySCF, 6 runs (2 to 3 atoms): 37 to 313 s each on 8 vCPUs (AMD EPYC, Intel Xeon).", "search over the ions' shapes, conformers and spins, with the learned potential OrbMol-v2 (3 atoms): 22 s on 4 vCPUs (AMD EPYC).", "ωB97X-D3(BJ) relaxations of a cation, with its vibrations, and its single points in four functionals and with spin–orbit coupling, in PySCF, 5 runs (1 to 3 atoms): 4 to 337 s each on 4 vCPUs (AMD EPYC).", "ωB97X-D3(BJ) relaxations of an anion, with its vibrations, and its single points in four functionals and with spin–orbit coupling, in PySCF, 5 runs (1 to 3 atoms): 4 to 308 s each on 4 vCPUs (AMD EPYC).", "CCSD(T) in a quadruple-zeta basis, in PySCF, 9 runs (1 to 2 atoms): 4 to 56 s each on 4 vCPUs (AMD EPYC)."]}